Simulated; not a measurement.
{"formula": "LaOSe", "space_group": "I4/mmm", "property": "relaxed structure and formation energy", "method": {"name": "r²SCAN", "program": "dft", "known_error": "On oxides and halides in our tests, it missed measured formation enthalpies by 0.07 eV per atom and volumes by 1% on average. Its competing phases and elements may have used any of our builds. Put on one zero, their energies agreed within 0.13 meV per atom in nine of ten, but about one magnetic run in fifty ended in another state."}, "notes": ["A learned potential took the relaxation's first steps, and DFT finished it. No distortion of lower symmetry was looked for, except any that an order of spins or orbitals brings, so the crystal may be unstable against one.", "The hull is built from a list of measured and predicted phases of these elements, in the same method. Most of those were relaxed by a learned potential and then loosely by DFT, which in a few left the potential's cell as it was.", "The formation energy is relative to double hcp La, O₂ molecules and trigonal Se.", "The gap in r²SCAN is typically 20 to 30% too narrow, by our tests."], "structure": {"cell": {"a": 4.127, "c": 15.758}, "sites": [["La", "4e", 0, 0, 0.172], ["O", "4d", 0, 0.5, 0.25], ["Se", "4e", 0, 0, 0.4249]], "relaxed_in": "r²SCAN", "before_relaxation": {"source": "a calculated one from the Alexandria database", "space_group": "I4/mmm", "cell": {"a": 4.135, "c": 15.834}, "sites": [["La", "4e", 0, 0, 0.1722], ["O", "4d", 0, 0.5, 0.25], ["Se", "4e", 0, 0, 0.4245]]}}, "values": {"formation_energy_eV_per_atom": -2.828, "energy_above_hull_meV_per_atom": 40, "cohesive_energy_eV_per_atom": 5.93, "band_gap_eV": 1.42, "gap_is_direct": true, "least_direct_gap_eV": 1.42, "density_g_per_cm3": 5.79, "volume_Å3_per_atom": 22.36, "magnetic_order": "none", "dimensions_of_bonding": 3, "is_polar": false, "nearest_neighbours_Å": {"Se–Se": 2.37, "La–O": 2.4}, "neighbours": {"La": "4 O at 2.40 Å and 4 Se at 3.29 Å [1 more Se at 3.99 Å]", "O": "4 La at 2.40 Å", "Se": "1 Se at 2.37 Å and 4 La at 3.29 Å"}, "shortest_distances_of_other_pairs_Å": {"La–La": 3.82}, "lowest_mixture_of_other_formulas": [{"formula": "La4O4Se3", "space_group": "Amm2", "share_of_atoms": 0.917, "formation_energy_eV_per_atom": -3.128, "structure_is_from": "the Materials Project"}, {"formula": "Se", "share_of_atoms": 0.083}], "energy_above_that_mixture_meV_per_atom": 40}, "notes_on_the_results": {"notes": ["Through its 4 O and 4 Se, La shares faces with 4 La, edges with 4 La, and corners with 4 La.", "Another structure of this formula, one built by analogy with a form of LaOS, in space group Cmce, lies 11 meV per atom below the crystal. That structure has a formation energy of −2.838 eV per atom and 21.0 Å³ per atom, and is listed with 12 atoms in its primitive cell. On its own mesh of k-points, that structure's gap is 0.9 eV in r²SCAN (a full calculation, which looks between those k-points, may find it up to 1 eV narrower, or closed).", "No moments survive from a start with parallel spins.", "The band gap is direct, at the zone-boundary point k = (0, 0, 1). Here k is in the reciprocal axes of the conventional cell."]}, "run_times": {"relaxation_and_ground_state": ["The learned potential PET-MAD, first guess at the structure, which DFT may not use (6 atoms): 14 s on 4 vCPUs (Intel Xeon).", "r²SCAN single point, 2 runs (6 atoms): 4 s (64 k-points, spin-polarised) and 8 s (400 k-points) on 4 vCPUs (AMD EPYC).", "r²SCAN relaxation (6 atoms, 64 k-points, 6 steps): 9 s on 4 vCPUs (AMD EPYC).", "r²SCAN single point with band energies, 2 runs (6 atoms, 64 k-points): 5 s (bands at 54 k-points) and 8 s (bands at 3 k-points) on 4 vCPUs.", "Together these used 3.2 vCPU-minutes."]}}